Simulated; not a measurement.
{"formula": "C15H14F2N2O", "space_group": "P2_12_12", "property": "effective masses", "method": {"name": "r²SCAN+rVV10 without spin–orbit coupling or phonons, as the bare bands' conductivity masses, averaged over each edge's carriers at 300 K", "program": "The DFT code and BoltzTraP2 26.3.1"}, "notes": ["A carrier's mass is the harmonic mean over directions.", "The distance to the next band is the least at one k-point, among the states within 0.1 eV of the edge.", "A density-of-states mass gives the effective density of states at 300 K, and can lie under the conductivity mass where a band isn't parabolic.", "Values are capped at 50 mₑ. A heavier mass is only rough, and the interpolation's noise can make it far too light.", "Coordinates of k are in the reciprocal axes of the conventional cell.", "The remaining notes are on the crystal's structure and ground state.", "In a crystal of molecules, the gap in r²SCAN+rVV10 was typically 35 to 45% narrower than by G₀W₀ in our tests."], "caution": "Some of these results are doubtful; see the notes after them.", "values": {"electron_mass_mₑ": 1.9, "electron_masses_by_direction_mₑ": {"along c": 1.0, "along a": 1.8, "along b": 18}, "electron_density_of_states_mass_mₑ": 2.8, "effective_density_of_conduction_states_at_300_K_per_cm3": 1.2e+20, "conduction_bottom_at": "near k = (0.46, 0.01, 0)", "distance_to_the_next_conduction_band_eV": 0.0, "hole_mass_mₑ": 8.4, "hole_masses_by_direction_mₑ": {"along c": 3.3, "along a": 19, "along b": "over 50"}, "hole_density_of_states_mass_mₑ": 7.3, "effective_density_of_valence_states_at_300_K_per_cm3": 5e+20, "valence_top_at": "zone-boundary point k = (0, 0, 0.5)", "distance_to_the_next_valence_band_eV": 0.0}, "structure": {"cell": {"a": 5.936, "b": 23.277, "c": 4.588}, "sites": [["C", "2a", 0, 0, 0.0333], ["C", "4c", 0.0677, 0.5958, 0.6452], ["C", "4c", 0.0711, 0.3018, 0.384], ["C", "4c", 0.1323, 0.6729, 0.3139], ["C", "4c", 0.1383, 0.3798, 0.7234], ["C", "4c", 0.2051, 0.6221, 0.4398], ["C", "4c", 0.2055, 0.3287, 0.5915], ["C", "4c", 0.2108, 0.9093, 0.0607], ["H", "4c", 0.1017, 0.9629, 0.4125], ["H", "4c", 0.121, 0.5557, 0.7439], ["H", "4c", 0.1255, 0.2629, 0.275], ["H", "4c", 0.0782, 0.8794, -0.0067], ["H", "4c", 0.1339, 0.8098, 0.3499], ["H", "4c", 0.1947, 0.4216, 0.1341], ["H", "4c", 0.1362, 0.1032, 0.6247], ["O", "2a", 0, 0, 0.7613], ["N", "4c", 0.1153, 0.9606, 0.1918], ["F", "4c", 0.2653, 0.6982, 0.1117]], "relaxed_in": "r²SCAN+rVV10", "starting_structure": "a measured one from the Crystallography Open Database"}, "ground_state": {"method": "r²SCAN+rVV10", "program": "dft", "energy_above_hull_meV_per_atom": 231, "magnetic_order": "none"}, "notes_on_the_results": {"notes": ["Holes, whose edge lies at the zone-boundary point k = (0, 0, 0.5): 3.27 mₑ along c, 19.1 along a and 1400 along b, with a harmonic mean of 8.36. Their density-of-states mass, with all bands and valleys, is 7.31 mₑ. Two bands meet at the edge, to within 5 meV.", "The remaining notes are on the crystal's structure and ground state.", "The crystal's relaxation moved far from the starting structure.", "Its volume ends 7% smaller than in the measured structure from which it began. The calculation leaves out thermal and zero-point expansion."], "on_the_method": {"known_error": "We have no test on crystals of molecules or on bands as narrow as its holes', whose masses depend strongly on the functional, and whose real carriers often hop as small polarons."}}, "run_times": {"this_property": ["r²SCAN+rVV10 single point with band energies, 6 runs (68 atoms, 18 k-points): from 6 s (bands at 1 k-point) to 1.7 min (bands at 320 k-points) on 16 vCPUs, summing to 4.5 min.", "BoltzTraP2, band interpolation and Boltzmann transport (68 atoms, 10 bands, 229 irreducible k-points): 3 s on 4 vCPUs (AMD EPYC).", "Together these used 71 vCPU-minutes."]}}